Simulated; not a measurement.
{"formula": "MgWO4", "space_group": "P2/c", "property": "core-level binding energy in X-ray photoemission", "of": {"line": "O 1s"}, "method": {"name": "HSE06 without the valence electrons' spin–orbit coupling, with a core electron taken out of one atom in a supercell of 48 atoms, and the valence electrons relaxed (ΔSCF)", "program": "dft", "known_error": "In our tests without moments, this calculation in HSE06 missed 25 measured lines of B to Ti by 0.45 eV on average, mostly on the low side."}, "notes": ["The hole leaves the supercell charged. The DFT code adds 0.63 eV for its periodic images, with the electrons' permittivity of 3.7 to 4.6 that it gives in r²SCAN.", "Counted from the valence band's top, an energy tells as much of that top as of the atom's charge, and a spectrum that is counted from the Fermi level would lie higher.", "The sites of O are numbered as the structure lists them, and a value without a site is the mean over its atoms.", "The energies are the calculation's own, with no measured line to set their scale. In the supercell, the DFT code's search for a lower state of the electrons was off. Satellites, vibrations and surfaces are left out.", "The remaining notes are on the crystal's structure and ground state.", "In a wide-gap oxide of Ti, V, Nb, Ta, Mo or W, the gap in r²SCAN is typically 0 to 15% below the measured edge of absorption, by our tests."], "caution": "The crystal's structure or ground state is in some doubt; see the notes after the results.", "values": {"binding_energy_from_the_valence_band_top_eV": 526.62, "binding_energy_from_the_valence_band_top_by_site_eV": {"O1": 526.74, "O2": 526.5}, "counted_from": "the valence band's top"}, "structure": {"cell": {"a": 4.685, "b": 5.687, "c": 4.923, "beta": 90.5}, "sites": [["Mg", "2e", 0, 0.1712, 0.25], ["W", "2f", 0.5, 0.6827, 0.25], ["O", "4g", 0.243, 0.1229, 0.5995], ["O", "4g", 0.284, 0.3925, 0.0634]], "relaxed_in": "r²SCAN", "starting_structure": "a measured one from the Crystallography Open Database"}, "ground_state": {"method": "r²SCAN", "program": "dft", "energy_above_hull_meV_per_atom": 0, "magnetic_order": "none"}, "notes_on_the_results": {"notes": ["The same calculation in plain r²SCAN gives a mean of 528.03 eV. Part of that difference is the core's own, and alike in all of the element's crystals.", "The remaining notes are on the crystal's structure and ground state.", "Only estimates put some other structures of this formula higher, so one may still be lower. They rest partly on a stored DFT result in the DFT code's r²SCAN, and partly on a structure that a learned potential relaxed, and DFT didn't."]}, "run_times": {"this_property": ["HSE06 single point (12 atoms, 32 k-points): 15 s on 16 vCPUs (AMD EPYC).", "r²SCAN DFPT permittivity and Born charges with their ground state (12 atoms, 72 k-points, 288-point k-mesh for the field's response in a reduced basis): 76 s on 16 vCPUs (Intel Xeon).", "pydefect, image-charge correction: 2 s on 4 vCPUs (AMD EPYC).", "HSE06 ΔSCF core-level binding energy from a ground state and a spin-polarised core-hole run, 2 runs (48 atoms, 2×2×2 k-mesh): 8.2 to 8.4 min each on 16 vCPUs (AMD EPYC).", "r²SCAN single point (12 atoms, 32 k-points): 2 s on 4 vCPUs (AMD EPYC).", "r²SCAN ΔSCF core-level binding energy from a ground state and a spin-polarised core-hole run, 2 runs (48 atoms, 2×2×2 k-mesh): 20 to 21 s each on 16 vCPUs (AMD EPYC).", "Together these used 5.0 vCPU-hours."]}}